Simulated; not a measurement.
{"step": "SiN(CH3)2* → N(CH3)2* + Si*", "face": "C54-TiSi₂(111)", "about": "Part of a network of reactions for the thermal atomic layer deposition of TiSi2 on itself. The slab was cut from the crystal at rev-vdW-DF2's lattice (a = 4.805, b = 8.267, c = 8.541 Å), and is 6.9 Å thick, with its lowest 42% of atoms held and Si outermost. In rev-vdW-DF2 it had the lowest surface energy of 26 endings of 9 low-index faces that aren't polar, each in its smallest cell, at chemical potentials midway between those of the film's equilibria with its two neighbouring solids. In rev-vdW-DF2's tests of this slab with Cl, CO and an adatom, a finer k-mesh than the energies' moved an energy of adsorption by up to 0.01 eV (1.1%), a wider cell (where the site was the same) by 0.006 eV (0.5%), and more held layers by 0.04 eV (3.5%), where the percentages are of those energies' mean size. The film is taken to be this form of the crystal, though it may grow in another, or be amorphous.", "method": "Plane-wave PAW DFT in our DFT code. rev-vdW-DF2 made the structures and vibrations, from starts that learned potentials proposed, and r²SCAN+rVV10, optB88-vdW and RPBE are single points on those structures. optB88-vdW is close kin to rev-vdW-DF2, so their agreement shows little, and RPBE has no dispersion, so it binds large fragments too weakly. A star marks what is adsorbed. Each fragment is alone in its cell on a clean face, where a film that grows is crowded and rough. Energies are electronic, with no zero-point energy unless they say so. The slab is Ti24Si48, with its lowest 30 atoms held, in a cell of 1.36 nm² by 25 Å, with a dipole correction. Its k-mesh is 2×2 shifted for structures and 3×3 for energies, which are extrapolated from a Gaussian smearing of 0.2 eV. Each energy had a search for lower electronic states. rev-vdW-DF2's also tested for a magnet, and the other methods have spin only where it found one. Wavenumbers are with the slab held still, so by the reduced mass the stretch of a bond to one of its atoms is too low, by up to about half where that atom is much the lighter. Reactants and products are each at their lowest found, and apart, from runs that aren't among those timed here. Atoms count as bonded within 1.22 times the sum of their covalent radii plus 0.1 Å, and hollows of different stacking aren't told apart.", "search": "The learned potential PET-MAD began 18 scans and 40 guesses with the bonds half made, and refined the lowest, which it also tried at 24 other places. Another learned potential climbed from 32 copies of the lowest tops. DFT tried 4 of the lowest paths, and a lower one may exist. Moves between sites and conformers are taken to be faster than the step. One calculator jumped between all these structures, which is the likely cause of any warning on its trajectory's energy.", "known_errors": ["Against 15 barriers of small molecules on Ru, Rh, Ir and NiAl, derived from measurements (three are those of functionals that match molecular beams, one of them RPBE), the mean absolute error was 0.41 eV (46% of the mean size) in rev-vdW-DF2, 0.50 (55%) in r²SCAN+rVV10, 0.35 (39%) in optB88-vdW and 0.16 (18%) in RPBE. On average rev-vdW-DF2 put the 7 from the gas 0.56 eV (77%) too low, the 5 splittings on the surface 0.29 eV (31%) too low and the 3 recombinations 0.28 eV (22%) too high. In rev-vdW-DF2, 29 differences between them of over 0.2 eV (0.87 on average) were 58% off, and 86% had the right sign. So rev-vdW-DF2 missed our pass mark (0.2 eV and 25%, with differences under 50% off and 85% right in sign). RPBE met it. Trends between faces are barely tested. No measured case had a halogen, a precursor or a large ligand, or was on Mo or a silicide.", "A random 162 steps were searched again on PET-MAD alone, about three times as hard and from another seed. In rev-vdW-DF2 its top was over 0.1 eV lower (about 14% of a typical barrier) in 24, and that much higher in 11. Only 10 of the lower ones were converged saddles that lead to the products, and those were at most 0.5 eV lower.", "As a test of the program alone, VASP made r²SCAN+rVV10 single points on the same structures for 1099 steps of smaller fragments without spin. Its barriers differed from our DFT code's by a mean 0.004 eV (0.6% of their mean size), and by at most 0.03."], "outcome": "The top is a saddle that was converged on DFT's forces, with a negative curvature along its mode. DFT relaxations from its two sides gave the structures before and after it. Those could stop at 0.05 eV/Å, so either may be a shelf and no true minimum.", "top_above_the_reactants_eV": {"rev-vdW-DF2": 0.45, "r²SCAN+rVV10": 0.45, "optB88-vdW": 0.38, "RPBE": 0.4, "range": "0.07 eV, 17% of their mean size (0.07 eV without RPBE)"}, "reaction_energy_eV": {"rev-vdW-DF2": -0.15, "r²SCAN+rVV10": -0.23, "optB88-vdW": -0.18, "RPBE": 0.02, "range": "0.25 eV, 172% of their mean size (0.08 eV without RPBE)", "signs": "too near zero to tell"}, "rates": {"about": "By transition-state theory, at kT/h over the highest in free energy of the top and the two sides, with no tunnelling, diffusion or count of equivalent paths. Where two fragments meet, a constant is per site, and is to be multiplied by both coverages. The adsorbate's atoms vibrate harmonically on a rigid slab, with imaginary modes and those under 50 cm⁻¹ raised to that, which understates the entropy of what is loosely bound.", "°C": [200, 300, 400], "forward": {"rev-vdW-DF2_zero_point_change_to_the_top_eV": -0.02, "rev-vdW-DF2_prefactor_over_the_top_at_300_°C_per_s": "9.0e+11", "log10_rate_constant_per_s": {"rev-vdW-DF2": [7.4, 8.2, 8.8], "r²SCAN+rVV10": [7.4, 8.2, 8.8], "optB88-vdW": [8.1, 8.8, 9.3], "RPBE": [7.9, 8.6, 9.1], "range": [0.7, 0.6, 0.5], "range_without_RPBE": [0.7, 0.6, 0.5]}}, "backward": {"rev-vdW-DF2_zero_point_change_to_the_top_eV": -0.03, "rev-vdW-DF2_prefactor_over_the_top_at_300_°C_per_s": "1.4e+13", "log10_rate_constant_per_s": {"rev-vdW-DF2": [7.1, 8.2, 9.0], "r²SCAN+rVV10": [6.2, 7.4, 8.3], "optB88-vdW": [7.5, 8.5, 9.2], "RPBE": [9.4, 10.1, 10.6], "range": [3.2, 2.7, 2.3], "range_without_RPBE": [1.3, 1.1, 0.9]}}}, "in_rev-vdW-DF2": {"apart": {"SiN(CH3)2*": "Si to 3 Si and 2 Ti", "N(CH3)2*": "N to 1 Si and 1 Ti", "Si*": "Si to 3 Si and 2 Ti"}, "along_the_path": {"before": {"eV_against_the_top_on_the_structures_mesh": -0.15, "parting_N5–Si10_Å": 1.94, "bonded": "N to 1 Si; Si to 3 Si and 2 Ti"}, "top": {"eV_against_the_top_on_the_structures_mesh": 0.0, "parting_N5–Si10_Å": 2.53, "bonded": "N to 1 Si; Si to 3 Si and 2 Ti"}, "after": {"eV_against_the_top_on_the_structures_mesh": -0.09, "parting_N5–Si10_Å": 3.27, "bonded": "N to 1 Si; Si to 3 Si and 2 Ti"}}, "at_the_top": {"bonds_to_the_slab_Å": {"N5–Si(s)": [1.8], "Si10–Si(s)": [2.36, 2.4, 2.51], "Si10–Ti(s)": [2.62, 2.98]}, "own_bonds_Å": {"C1–N5": 1.46, "N5–C6": 1.46}, "bader_charge_e": -0.77, "bader_charges_e": {"C1": 0.33, "N5": -1.37, "C6": 0.33, "Si10": -0.12}, "work_function_eV": {"clean": 4.68, "with_it": 4.26}, "d_band_centre_of_the_bonded_atoms_when_clean_eV": 1.08, "largest_move_of_a_slab_atom_Å": 0.93, "wavenumbers_cm-1": "54i 70 99 138 175 205 244 262 268 277 313 499 914 1035 1064 1111 1146 1224 1384 1406 1415 1429 1433 1451 2882 2888 2942 2949 2985 2998", "structure_Å": "C1 0.00 0.00 2.72; H2 0.29 -0.55 3.64; H3 0.89 0.11 2.09; H4 -0.35 1.01 3.02; N5 -1.04 -0.73 2.01; C6 -2.24 -0.96 2.80; H7 -2.75 -0.01 3.02; H8 -1.98 -1.45 3.75; H9 -2.94 -1.61 2.25; Si10 -0.45 -2.96 0.96; Si(s) -1.09 -0.66 0.20; Ti(s) 0.67 -2.20 -1.69; Ti(s) -2.26 -2.95 -0.93; Si(s) -0.37 -4.61 -0.78; Si(s) 1.66 -3.83 0.37"}}, "notes_on_the_results": {"doubts": ["Si* moves an atom of the slab by 0.77 Å, so it doesn't simply lie on the face as that was cut.", "The top moves an atom of the slab by 0.93 Å, so it doesn't simply lie on the face as that was cut."]}, "run_times": ["a search for a fragment's poses with the learned potential PET-MAD (82 atoms): 480 s on 16 vCPUs (AMD EPYC).", "a search for a step's saddles with the learned potential PET-MAD (82 atoms): 1,023 s on 16 vCPUs (AMD EPYC).", "rev-vdW-DF2 search for a saddle and its ends in our DFT code, with the learned potential PET-MAD choosing the steps, 2 runs (82 atoms): 353 to 852 s each on 16 vCPUs (AMD EPYC).", "rev-vdW-DF2 relaxation of a slab in our DFT code (72 atoms): 25 s on 16 vCPUs (AMD EPYC).", "rev-vdW-DF2 single point on a slab in our DFT code, with a search for lower electronic states, 3 runs (72 to 82 atoms): 14 to 375 s each on 16 vCPUs (AMD EPYC).", "r²SCAN+rVV10 single point on a slab in our DFT code, with a search for lower electronic states, 2 runs (72 to 82 atoms): 85 to 160 s each on 16 vCPUs (AMD EPYC).", "optB88-vdW single point on a slab in our DFT code, with a search for lower electronic states, 2 runs (72 to 82 atoms): 27 to 56 s each on 16 vCPUs (AMD EPYC).", "RPBE single point on a slab in our DFT code, with a search for lower electronic states, 2 runs (72 to 82 atoms): 19 to 38 s each on 16 vCPUs (AMD EPYC).", "searches for saddles and their ends with a learned potential, and not DFT (82 atoms): 28 s on one shared H100.", "rev-vdW-DF2 force constants of an adsorbate by finite differences in our DFT code, 2 runs (82 atoms): 521 to 580 s each on 16 vCPUs (AMD EPYC)."]}